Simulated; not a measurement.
{"formula": "CeB4", "space_group": "P4/mbm", "property": "relaxed structure and ground state", "method": {"name": "revPBE", "program": "dft", "in_general": "The crystal is relaxed with density functional theory in a plane-wave PAW code, using revPBE, a GGA functional, with spin. DFT starts from a learned potential's guess (PET-MAD or PET-OMat) where that lies near the starting structure, and from the starting structure too where the guess goes far. A few collinear magnetic orders are tried wherever a moment survives, and the relaxation keeps the starting symmetry unless such an order lowers it. All this is at 0 K, for perfectly ordered crystals, without zero-point energy, spin–orbit coupling, a Hubbard U or long-range dispersion forces."}, "notes": ["Ce's 4f electrons are in the valence. Functionals often place such levels poorly, and we haven't tested revPBE on them."], "values": {"volume_Å3_per_atom": 10.63, "density_g_per_cm3": 5.73, "formation_energy_eV_per_atom": -0.625, "band_gap_eV": 0.0, "magnetic_order": "none"}, "structure": {"cell": {"a": 7.207, "c": 4.094}, "sites": [["Ce", "4g", 0.1868, 0.6868, 0], ["B", "4e", 0, 0, 0.2019], ["B", "4h", 0.4119, 0.9119, 0.5], ["B", "8j", 0.0386, 0.1761, 0.5]], "relaxed_in": "revPBE", "starting_structure": "a measured one from the Crystallography Open Database", "before_relaxation": {"space_group": "P4/mbm", "cell": {"a": 7.203, "c": 4.101}, "sites": [["Ce", "4g", 0.1855, 0.6855, 0], ["B", "4e", 0, 0, 0.202], ["B", "4h", 0.412, 0.912, 0.5], ["B", "8j", 0.0388, 0.1745, 0.5]]}}, "measured": ["Measured at an unlisted temperature: a = 7.203 Å and c = 4.101 Å (Zeitschrift für Naturforschung B 62, 896, 2007; COD 7209492). The relaxed volume is 0.1% smaller. In the measured cell, the relaxed fractional coordinates put every atom within 0.02 Å of its measured place."], "notes_on_the_results": {"notes": ["Relaxed CeB₄: space group P4/mbm, 20 atoms in the primitive cell, 10.63 Å³ per atom, 5.73 g/cm³", "Neighbours: Ce has 18 B at 2.76 to 3.08 Å and 5 Ce (4 at 3.72 and 1 at 3.81 Å). B1 has 5 B (1 at 1.65 and 4 at 1.78 Å) and 4 Ce at 2.76 Å. B2 has 3 B (2 at 1.74 and 1 at 1.80 Å) and 6 Ce (4 at 2.94 and 2 at 3.08 Å). B3 has 5 B (1 at 1.74, 2 at 1.78 and 2 at 1.84 Å) and 4 Ce (2 at 2.79 and 2 at 2.85 Å).", "Formation energy: −0.625 eV per atom, from fcc Ce (space group Fm-3m) and α-rhombohedral B (space group R-3m).", "Magnetism: no moments. No lower state came from starting with parallel or opposed spins. The first, coarse run had moments, which died in the relaxation.", "Band gap (revPBE): none, so it is a metal. The density of states at the Fermi level, averaged over about 0.1 eV, is 0.68 per eV per atom."]}, "run_times": {"this_calculation": ["revPBE single point, 8 runs (20 atoms): from 5 s (160 k-points, light settings) to 68 s (160 k-points, spin-polarised, light settings) on 4 vCPUs (AMD EPYC), summing to 3.1 min.", "revPBE single point, 3 runs (40 atoms, 96 k-points, spin-polarised, light settings): 16 to 37 s each on 16 vCPUs, summing to 74 s.", "revPBE relaxation, 2 runs (20 atoms, 180 k-points, spin-polarised, 6 steps): 29 to 44 s each on 16 vCPUs (AMD EPYC).", "revPBE single point with band energies (20 atoms, 216 k-points, bands at 128 k-points): 8 s on 16 vCPUs (AMD EPYC).", "Together these used 54 vCPU-minutes."]}}